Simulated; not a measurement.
{"formula": "CaGeSeO6", "space_group": "P312", "property": "band gap", "method": {"name": "HSE06, without phonons or spin–orbit coupling, but for the values that name the coupling", "program": "dft"}, "notes": ["HSE06's band edges were sought on its k-mesh, at points where the ground state's bands lie at or near their edges, and where its own levels pointed to a narrower gap. So a place that symmetry doesn't fix is usually taken from those bands, and is only rough.", "Coordinates of k are in the reciprocal axes of the conventional cell."], "values": {"band_gap_eV": 4.87, "gap_type": "indirect", "valence_top_at": "near k = (0.25, 0, 0)", "conduction_bottom_at": "Γ", "least_direct_gap_eV": 5.08, "least_direct_gap_at": "Γ", "band_gap_with_spin_orbit_eV": 4.87}, "structure": {"cell": {"a": 4.871, "c": 5.08}, "sites": [["Ca", "1a", 0, 0, 0], ["Ge", "1d", "1/3", "2/3", 0.5], ["Se", "1f", "2/3", "1/3", 0.5], ["O", "6l", 0.3824, 0.0131, 0.7028]], "relaxed_in": "r²SCAN", "starting_structure": "a calculated one from the Open Quantum Materials Database"}, "ground_state": {"method": "r²SCAN", "program": "dft", "energy_above_hull_meV_per_atom": 84, "band_gap_eV": 3.59, "magnetic_order": "none"}, "notes_on_the_results": {"notes": ["Spin–orbit coupling doesn't change the gap in r²SCAN on this structure, and so is taken not to change HSE06's."], "on_the_method": {"known_error": "In our tests on crystals other than halides to which it gave 4 to 6 eV, HSE06 missed 14 measured band gaps by 0.4 eV on average, nearly always too narrow, and 28 edges of absorption by as much, either way."}}, "run_times": {"this_property": ["HSE06 single point with band energies (9 atoms, 4×4×4 k-mesh, bands at 2 k-points): 14 s on 16 vCPUs (AMD EPYC).", "r²SCAN+SOC single point with band energies (9 atoms, 5×5×5 k-mesh, with a search for the band edges over many further k-points): 15 s on 16 vCPUs (AMD EPYC).", "Together these used 7.7 vCPU-minutes.", "Of these, the runs added for a study of the band edges with spin–orbit coupling (methods run: r²SCAN+SOC) used 4.0 vCPU-minutes.", "A calculation may also rest on runs that weren't added for it."]}}